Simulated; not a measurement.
{"formula": "NaIr4P12", "space_group": "Im-3", "property": "electric field gradients and quadrupole couplings", "method": {"name": "r²SCAN", "program": "dft", "known_error": "These runs use's own PAW data, which differ from the ground state's."}, "notes": ["The gradients are for atoms at rest. Vzz is the tensor's principal value of largest size. A coupling is the size of eQVzz/h, for the isotope's tabulated quadrupole moment Q (Stone, IAEA, INDC(NDS)-0833, 2021).", "Spin–orbit coupling is left out, which can move the gradients at and beside Ir. In our tests it moved some heavy elements' by next to nothing, and Bi's in Bi₂Se₃ by over half."], "caution": "Some of these results are doubtful; see the notes after them.", "structure": {"cell": {"a": 8.081}, "sites": [["Na", "2a", 0, 0, 0], ["Ir", "8c", 0.25, 0.25, 0.25], ["P", "24g", 0, 0.1396, 0.3551]], "relaxed_in": "r²SCAN", "starting_structure": "a guess, made by putting other elements into another crystal's structure, and relaxing or resizing it with learned potentials"}, "values": {"sites": {"Na": {"Vzz_1e21_V_per_m2": 0.0}, "Ir": {"Vzz_1e21_V_per_m2": -2.66, "asymmetry": 0.0, "Vzz_axis": "along ⟨111⟩", "isotope": "191Ir", "quadrupole_coupling_size_MHz": 52.5, "highest_NQR_line_MHz": 26.3}, "P": {"Vzz_1e21_V_per_m2": -5.69, "asymmetry": 0.6}}}, "ground_state": {"method": "r²SCAN", "program": "dft", "energy_above_hull_meV_per_atom": 25, "magnetic_order": "none"}, "notes_on_the_results": {"notes": ["Among the atoms of Ir, Vzz lies along 4 different directions.", "By Löwdin's projections in the DFT code, Ir's d orbitals hold 7.97 electrons, and dxy + dx²−y² − (dxz + dyz)/2 − dz² is −0.11, with z along the axis of Vzz. These counts move charge from anions to cations, so they compare only between sites with like neighbours, and to about 0.03 electron. A positive imbalance makes Vzz more positive, but uneven p orbitals, which aren't counted, often outweigh it.", "The gradient at Ir is less sure than the known error says.", "At P, a coarser mesh of k-points may change the gradient by up to a quarter, or by 0.04 × 10²¹ V/m² where it is small."]}, "run_times": {"this_property": ["r²SCAN single point with electric field gradients (17 atoms, 9×9×9 k-mesh): 34 s on 4 vCPUs (Intel Xeon).", "r²SCAN single point with electric field gradients on a coarser k-mesh as a check (17 atoms, 7×7×7 k-mesh): 11 s on 4 vCPUs (Intel Xeon).", "r²SCAN single point (17 atoms, 7×7×7 k-mesh): 27 s on 4 vCPUs (Intel Xeon).", "Together these used 4.8 vCPU-minutes."]}}